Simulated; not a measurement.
{"formula": "Zr3N4", "space_group": "I-43d", "property": "relaxed structure and ground state", "method": {"name": "r²SCAN+rVV10", "program": "dft", "in_general": "The crystal is relaxed with density functional theory in a plane-wave PAW code, using r²SCAN+rVV10, with spin. That is r²SCAN, a meta-GGA functional, with the nonlocal rVV10 term for dispersion forces. DFT starts from a learned potential's guess (PET-MAD or PET-OMat) where that lies near the starting structure, and from the starting structure too where the guess goes far. A few collinear magnetic orders are tried wherever a moment survives, and the relaxation keeps the starting symmetry unless such an order lowers it. All this is at 0 K, for perfectly ordered crystals, without zero-point energy, spin–orbit coupling or a Hubbard U."}, "values": {"volume_Å3_per_atom": 11.01, "density_g_per_cm3": 7.1, "formation_energy_eV_per_atom": -1.836, "cohesive_energy_eV_per_atom": 7.14, "band_gap_eV": 0.99, "least_direct_gap_eV": 0.99, "magnetic_order": "none"}, "structure": {"cell": {"a": 6.756}, "sites": [["Zr", "12a", 0.375, 0, 0.25], ["N", "16c", 0.0663, 0.0663, 0.0663]], "relaxed_in": "r²SCAN+rVV10", "starting_structure": "a measured one from the Crystallography Open Database", "before_relaxation": {"space_group": "I-43d", "cell": {"a": 6.74}, "sites": [["Zr", "12a", 0.375, 0, 0.25], ["N", "16c", 0.063, 0.063, 0.063]]}}, "measured": ["Measured at an unlisted temperature: a = 6.740 Å (Zerr et al., Nature Materials, 2003; COD 1533301). That crystal was made under high pressure. The relaxed volume is 0.7% larger. In the measured cell, the relaxed fractional coordinates put every atom within 0.04 Å of its measured place."], "notes_on_the_results": {"notes": ["Relaxed Zr₃N₄: space group I-43d, 14 atoms in the primitive cell, 11.01 Å³ per atom, 7.10 g/cm³", "Neighbours: Zr has 8 N (4 at 2.22 and 4 at 2.47 Å) and 12 Zr (8 at 3.16 and 4 at 3.78 Å). N has 6 Zr (3 at 2.22 and 3 at 2.47 Å).", "Formation energy: −1.836 eV per atom, from ω-Zr (space group P6/mmm, lower in r²SCAN+rVV10 than its usual form) and N₂ molecules.", "Magnetism: no moments survive from a start with parallel spins.", "Band gap (r²SCAN+rVV10): 0.99 eV, direct, at Γ."]}, "run_times": {"this_calculation": ["r²SCAN+rVV10 single point, 3 runs (14 atoms): from 6 s (4×4×4 k-mesh, spin-polarised) to 7 s (7×7×7 k-mesh) on 4 vCPUs (AMD EPYC), summing to 20 s.", "r²SCAN+rVV10 relaxation (14 atoms, 5×5×5 k-mesh, 5 steps): 8 s on 4 vCPUs (AMD EPYC).", "r²SCAN+rVV10 single point with band energies, 2 runs (14 atoms, 6×6×6 k-mesh): 6 s (bands at 2 k-points) and 11 s (bands at 47 k-points) on 4 vCPUs (AMD EPYC).", "Together these used 3.0 vCPU-minutes."]}}